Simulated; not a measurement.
{"formula": "PtAu2", "space_group": "I4/mmm", "property": "plasma frequency and Fermi velocity", "method": {"name": "r²SCAN", "program": "The DFT code and BoltzTraP2 26.3.1", "known_error": "In our tests on 28 metals, its plasma frequencies missed the measured ones by 13% in the median and were mostly too high, most of all in the magnets Fe and FeSn, at 1.7 and 2.6 times the measured."}, "notes": ["BoltzTraP2 interpolated the bands from 351 irreducible k-points. The sums over the Fermi surface are at 300 K, without spin–orbit coupling. The plasma frequency is Drude's, unscreened. All electrons are taken to have one mean free path λ, which isn't calculated. Correlations that make electrons heavier are left out."], "caution": "The crystal's structure or ground state is in some doubt; see the notes after the results.", "structure": {"cell": {"a": 2.862, "c": 12.228}, "sites": [["Pt", "2a", 0, 0, 0], ["Au", "4e", 0, 0, 0.3361]], "relaxed_in": "r²SCAN", "starting_structure": "a calculated one from the Alexandria database"}, "values": {"plasma_frequency_eV": 7.15, "rms_fermi_velocity_1e5_m_per_s": 9.02, "resistivity_times_mean_free_path_1e-16_ohm_m2": 8.94, "lowest_plasma_frequency_eV": 6.73, "highest_plasma_frequency_eV": 7.35, "resistivity_times_mean_free_path_along_best_axis_1e-16_ohm_m2": 8.05, "resistivity_times_mean_free_path_along_worst_axis_1e-16_ohm_m2": 11.5}, "ground_state": {"method": "r²SCAN", "program": "dft", "energy_above_hull_meV_per_atom": 31, "magnetic_order": "none"}, "notes_on_the_results": {"notes": ["The plasma frequency is 7.35 eV in the ab plane and 6.73 along c, with a root mean square of 7.15. On their own k-mesh, these sums have 0.40 states per eV and atom at the Fermi level.", "The resistivity times λ is 8.05 × 10⁻¹⁶ Ω m² in the ab plane and 11.5 along c, with a harmonic mean of 8.94.", "The remaining notes are on the crystal's structure and ground state.", "Another structure of this formula, one from Alexandria in space group P-3m1, lies 18 meV per atom below the crystal."]}, "run_times": {"this_property": ["r²SCAN single point with band energies, 3 runs (3 atoms, 1,125 k-points): from 5 s (bands at 351 k-points) to 12 s (bands at 320 k-points) on 4 vCPUs, summing to 29 s.", "BoltzTraP2, band interpolation and Boltzmann transport, 2 runs (3 atoms, 4 bands): 10 s (157 irreducible k-points) and 12 s (351 irreducible k-points) on 4 vCPUs (AMD EPYC).", "Together these used 3.4 vCPU-minutes."]}}